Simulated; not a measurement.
{"formula": "Zr(HPO3)2", "space_group": "P-3m1", "property": "one free layer's structure and bands, and the energy to peel it off the crystal", "method": {"name": "r²SCAN+rVV10, with HSE06 for the gap that is marked so", "program": "dft", "known_error": "In our tests its exfoliation energies lay within the wide scatter of measurements for three crystals and 35% under the one measurement for a fourth, the gaps of 11 monolayers were on average a fifth narrower than tunnelling spectra give on a substrate (which itself narrows them), and the ionisation energies of three dichalcogenides were within 0.15 eV of the usual values on a substrate, so that with the narrow gaps their affinities came out 0.4 to 0.6 eV too large, while wide-gap BN's ionisation energy was 1.5 eV too small. Those tests were all without HSE06."}, "notes": ["The layer's values leave out spin–orbit coupling.", "The shortest contact between the crystal's layers is H–O.", "The layer was relaxed with about 14 Å of vacuum between its images, keeping its symmetry, and wasn't tested for distortions or unstable vibrations. Its cell is converged to about 0.3% by its stress, with any steps made between relaxations in fixed cells.", "The space group and the ground state are the bulk crystal's, as are the sizes of the errors in the later notes, though their warnings about the method hold for the layer too.", "The remaining notes are on the crystal's structure and ground state.", "The gap in r²SCAN+rVV10 is typically 20 to 30% too narrow, by our tests."], "caution": "Some of these results are doubtful; see the notes after them.", "values": {"exfoliation_energy_meV_per_Å2": 17.4, "exfoliation_energy_meV_per_atom": 41, "layer_band_gap_eV": 4.96, "layer_gap_is_direct": true, "layer_valence_top_at": "Γ", "layer_conduction_bottom_at": "Γ", "layer_band_gap_hse06_eV": 6.15, "layer_ionisation_energy_eV": 6.91, "layer_electron_affinity_eV": 1.94, "layer_magnetic_order": "none", "layer_thickness_between_outermost_nuclei_Å": 6.06, "layer_strain_when_freed_percent": -0.3, "layer_spacing_in_the_crystal_Å": 5.24, "shortest_contact_between_layers_Å": 2.93}, "structure": {"free_layer": {"layer_group_in_its_standard_setting": "p-3m1", "cell": {"a": 5.448, "b": 5.448, "gamma": 120.0}, "columns": ["element", "x", "y", "height_Å"], "atoms": [["Zr", 0.0, 0.0, 0.0], ["H", 0.6667, 0.3333, -3.03], ["H", 0.3333, 0.6667, 3.03], ["P", 0.6667, 0.3333, -1.634], ["P", 0.3333, 0.6667, 1.634], ["O", 0.3581, 0.179, -1.197], ["O", 0.8209, 0.179, -1.197], ["O", 0.8209, 0.6419, -1.197], ["O", 0.179, 0.3581, 1.197], ["O", 0.179, 0.8209, 1.197], ["O", 0.6419, 0.8209, 1.197]], "relaxed_in": "r²SCAN+rVV10"}, "bulk_crystal": {"cell": {"a": 5.466, "c": 5.241}, "sites": [["Zr", "1a", 0, 0, 0], ["H", "2d", "1/3", "2/3", 0.4232], ["P", "2d", "1/3", "2/3", 0.6895], ["O", "6i", 0.1796, 0.8204, 0.7746]], "relaxed_in": "r²SCAN+rVV10", "starting_structure": "a measured one from the Crystallography Open Database"}}, "ground_state": {"method": "r²SCAN+rVV10", "program": "dft", "energy_above_hull_meV_per_atom": 0, "magnetic_order": "none"}, "notes_on_the_results": {"notes": ["Where the edges lie is less sure than the gap, since other valleys may come close.", "In HSE06, by the DFT code, at the same positions and without spin–orbit coupling, the layer's gap is 6.15 eV, direct or nearly so. The crystal's gap in HSE06 is 6.05 eV."]}, "run_times": {"this_property": ["r²SCAN+rVV10 single point, 3 runs (11 atoms): from 8 s (150 k-points) to 10 s (25 k-points, cell with vacuum) on 4 vCPUs (AMD EPYC), summing to 26 s.", "r²SCAN+rVV10 single point (11 atoms, 150 k-points): 5 s on 16 vCPUs (AMD EPYC).", "r²SCAN+rVV10 relaxation in a fixed cell, 3 runs (11 atoms, 25 k-points, cell with vacuum): from 9 s to 15 s (both of those: 5 steps) on 4 vCPUs (AMD EPYC), summing to 38 s.", "r²SCAN+rVV10 single point with band energies (11 atoms, 25 k-points, bands at 33 k-points, cell with vacuum): 9 s on 16 vCPUs (AMD EPYC).", "r²SCAN+rVV10 single point with band energies (11 atoms, 25 k-points, bands at 8 k-points, cell with vacuum): 9 s on 4 vCPUs (AMD EPYC).", "HSE06 single point with band energies, 2 runs (11 atoms): 10 s (48 k-points, bands at 1 k-point) and 17 s (16 k-points, bands at 2 k-points, cell with vacuum) on 16 vCPUs (AMD EPYC).", "Together these used 16 vCPU-minutes."]}}